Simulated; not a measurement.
{"series": "The cleavage of MnP-type PtSi", "what_changes": "the plane", "about": "These values are gathered from the members' own records, and the series may have further members that aren't given here. A pair of members is compared in the methods that have both. The methods disagree on it if two put it in opposite orders, each by more than any stated margin, and it's otherwise too close to tell if one is within that margin. Signs are counted likewise. A percentage is null where the mean size is within the margin. Agreement between methods doesn't show that they're right.", "quantities": [{"quantity": "the lowest relaxed work of separation, in J/m²", "methods_and_checks": ["The work of separation is the energy to part the crystal at a cut, per unit area, and so is the sum of the two new faces' energies. The rigid one moves the two sides apart with no atom relaxed, and the traction is its slope with the opening. r²SCAN relaxed a member in VASP 6.6.1 (a patched build), and any other functional is a single point on its structures, strained to its own lattice but for HSE06 and r²SCAN+rVV10. The main method missed its check against published measurements, most of them taken from abstracts or at second hand: Griffith's toughness was off by 64% (1.3 MPa√m) at the median of 12 measured planes of metallic crystals, and too low in 9, as plastic flow adds to the real one, and the order was right in 60% of the pairs whose measurements differ by over 30%. The plane of lowest toughness was one that is seen to cleave most readily in 36 of 47 crystals."], "members": [{"member": "(0 0 1)", "note": "In r²SCAN this structure is unstable, or nearly so, even with no load: its lowest phonon is 0.87i THz at Γ, and its stiffness's least eigenvalue 54 GPa. So the values are those of a crystal that may distort only as far as its cell and symmetry allow. The real crystal is stable. ", "r2SCAN": 2.78, "PBEsol": 3.11, "RPBE": 2.17, "r2SCAN+rVV10": 3.38}, {"member": "(1 0 0)", "note": "In r²SCAN this structure is unstable, or nearly so, even with no load: its lowest phonon is 0.87i THz at Γ, and its stiffness's least eigenvalue 54 GPa. So the values are those of a crystal that may distort only as far as its cell and symmetry allow. The real crystal is stable. ", "r2SCAN": 3.18, "PBEsol": 3.48, "RPBE": 2.51, "r2SCAN+rVV10": 3.78}, {"member": "(1 0 1)", "note": "In r²SCAN this structure is unstable, or nearly so, even with no load: its lowest phonon is 0.87i THz at Γ, and its stiffness's least eigenvalue 54 GPa. So the values are those of a crystal that may distort only as far as its cell and symmetry allow. The real crystal is stable. ", "r2SCAN": 2.77, "PBEsol": 2.96, "RPBE": 2.17, "r2SCAN+rVV10": 3.33}, {"member": "(0 1 1)", "note": "No wider cell was searched. In r²SCAN this structure is unstable, or nearly so, even with no load: its lowest phonon is 0.87i THz at Γ, and its stiffness's least eigenvalue 54 GPa. So the values are those of a crystal that may distort only as far as its cell and symmetry allow. The real crystal is stable. ", "r2SCAN": 2.44, "PBEsol": 2.7, "RPBE": 1.876, "r2SCAN+rVV10": 3.01}], "agreement": {"margin": 0.03, "all methods": {"on_each_member's_sign": {"agree": 4, "disagree": 0}, "on_each_pair's_order": {"agree": 5, "disagree": 0, "too_close_to_tell": 1}}, "PBEsol against r2SCAN": {"on_each_member's_sign": {"agree": 4, "disagree": 0}, "on_each_pair's_order": {"agree": 5, "disagree": 0, "too_close_to_tell": 1}, "mean_difference": 0.27, "mean_absolute_difference_as_percent_of_the_mean_size": 9.7, "mean_absolute_difference_in_changes_between_members_as_percent_of_their_mean_size": 20.6}, "RPBE against r2SCAN": {"on_each_member's_sign": {"agree": 4, "disagree": 0}, "on_each_pair's_order": {"agree": 5, "disagree": 0, "too_close_to_tell": 1}, "mean_difference": -0.611, "mean_absolute_difference_as_percent_of_the_mean_size": 21.9, "mean_absolute_difference_in_changes_between_members_as_percent_of_their_mean_size": 14.7}, "r2SCAN+rVV10 against r2SCAN": {"on_each_member's_sign": {"agree": 4, "disagree": 0}, "on_each_pair's_order": {"agree": 5, "disagree": 0, "too_close_to_tell": 1}, "mean_difference": 0.582, "mean_absolute_difference_as_percent_of_the_mean_size": 20.9, "mean_absolute_difference_in_changes_between_members_as_percent_of_their_mean_size": 6.7}}}, {"quantity": "the rigid work of separation, in J/m²", "methods_and_checks": ["The work of separation is the energy to part the crystal at a cut, per unit area, and so is the sum of the two new faces' energies. The rigid one moves the two sides apart with no atom relaxed, and the traction is its slope with the opening. r²SCAN relaxed a member in VASP 6.6.1 (a patched build), and any other functional is a single point on its structures, strained to its own lattice but for HSE06 and r²SCAN+rVV10. The main method missed its check against published measurements, most of them taken from abstracts or at second hand: Griffith's toughness was off by 64% (1.3 MPa√m) at the median of 12 measured planes of metallic crystals, and too low in 9, as plastic flow adds to the real one, and the order was right in 60% of the pairs whose measurements differ by over 30%. The plane of lowest toughness was one that is seen to cleave most readily in 36 of 47 crystals."], "members": [{"member": "(0 0 1)", "note": "In r²SCAN this structure is unstable, or nearly so, even with no load: its lowest phonon is 0.87i THz at Γ, and its stiffness's least eigenvalue 54 GPa. So the values are those of a crystal that may distort only as far as its cell and symmetry allow. The real crystal is stable. ", "r2SCAN": 3.65, "PBEsol": 3.8, "RPBE": 2.92, "r2SCAN+rVV10": 4.23}, {"member": "(1 0 0)", "note": "In r²SCAN this structure is unstable, or nearly so, even with no load: its lowest phonon is 0.87i THz at Γ, and its stiffness's least eigenvalue 54 GPa. So the values are those of a crystal that may distort only as far as its cell and symmetry allow. The real crystal is stable. ", "r2SCAN": 3.62, "PBEsol": 3.82, "RPBE": 2.89, "r2SCAN+rVV10": 4.21}, {"member": "(1 0 1)", "note": "In r²SCAN this structure is unstable, or nearly so, even with no load: its lowest phonon is 0.87i THz at Γ, and its stiffness's least eigenvalue 54 GPa. So the values are those of a crystal that may distort only as far as its cell and symmetry allow. The real crystal is stable. ", "r2SCAN": 3.26, "PBEsol": 3.44, "RPBE": 2.62, "r2SCAN+rVV10": 3.83}, {"member": "(0 1 1)", "note": "No wider cell was searched. In r²SCAN this structure is unstable, or nearly so, even with no load: its lowest phonon is 0.87i THz at Γ, and its stiffness's least eigenvalue 54 GPa. So the values are those of a crystal that may distort only as far as its cell and symmetry allow. The real crystal is stable. ", "r2SCAN": 2.87, "PBEsol": 3.06, "RPBE": 2.25, "r2SCAN+rVV10": 3.45}], "agreement": {"margin": 0.03, "all methods": {"on_each_member's_sign": {"agree": 4, "disagree": 0}, "on_each_pair's_order": {"agree": 5, "disagree": 0, "too_close_to_tell": 1}}, "PBEsol against r2SCAN": {"on_each_member's_sign": {"agree": 4, "disagree": 0}, "on_each_pair's_order": {"agree": 5, "disagree": 0, "too_close_to_tell": 1}, "mean_difference": 0.18, "mean_absolute_difference_as_percent_of_the_mean_size": 5.4, "mean_absolute_difference_in_changes_between_members_as_percent_of_their_mean_size": 5.9}, "RPBE against r2SCAN": {"on_each_member's_sign": {"agree": 4, "disagree": 0}, "on_each_pair's_order": {"agree": 5, "disagree": 0, "too_close_to_tell": 1}, "mean_difference": -0.68, "mean_absolute_difference_as_percent_of_the_mean_size": 20.3, "mean_absolute_difference_in_changes_between_members_as_percent_of_their_mean_size": 15.6}, "r2SCAN+rVV10 against r2SCAN": {"on_each_member's_sign": {"agree": 4, "disagree": 0}, "on_each_pair's_order": {"agree": 5, "disagree": 0, "too_close_to_tell": 1}, "mean_difference": 0.58, "mean_absolute_difference_as_percent_of_the_mean_size": 17.3, "mean_absolute_difference_in_changes_between_members_as_percent_of_their_mean_size": 2.2}}}, {"quantity": "the peak of the rigid traction, in GPa", "methods_and_checks": ["The work of separation is the energy to part the crystal at a cut, per unit area, and so is the sum of the two new faces' energies. The rigid one moves the two sides apart with no atom relaxed, and the traction is its slope with the opening. r²SCAN relaxed a member in VASP 6.6.1 (a patched build), and any other functional is a single point on its structures, strained to its own lattice but for HSE06 and r²SCAN+rVV10. The main method missed its check against published measurements, most of them taken from abstracts or at second hand: Griffith's toughness was off by 64% (1.3 MPa√m) at the median of 12 measured planes of metallic crystals, and too low in 9, as plastic flow adds to the real one, and the order was right in 60% of the pairs whose measurements differ by over 30%. The plane of lowest toughness was one that is seen to cleave most readily in 36 of 47 crystals."], "members": [{"member": "(0 0 1)", "note": "In r²SCAN this structure is unstable, or nearly so, even with no load: its lowest phonon is 0.87i THz at Γ, and its stiffness's least eigenvalue 54 GPa. So the values are those of a crystal that may distort only as far as its cell and symmetry allow. The real crystal is stable. ", "r2SCAN": 26.6, "PBEsol": 27.3, "RPBE": 22.9, "r2SCAN+rVV10": 28.0}, {"member": "(1 0 0)", "note": "In r²SCAN this structure is unstable, or nearly so, even with no load: its lowest phonon is 0.87i THz at Γ, and its stiffness's least eigenvalue 54 GPa. So the values are those of a crystal that may distort only as far as its cell and symmetry allow. The real crystal is stable. ", "r2SCAN": 27.3, "PBEsol": 28.2, "RPBE": 23.6, "r2SCAN+rVV10": 28.7}, {"member": "(1 0 1)", "note": "In r²SCAN this structure is unstable, or nearly so, even with no load: its lowest phonon is 0.87i THz at Γ, and its stiffness's least eigenvalue 54 GPa. So the values are those of a crystal that may distort only as far as its cell and symmetry allow. The real crystal is stable. ", "r2SCAN": 27.8, "PBEsol": 28.4, "RPBE": 24.1, "r2SCAN+rVV10": 29.1}, {"member": "(0 1 1)", "note": "No wider cell was searched. In r²SCAN this structure is unstable, or nearly so, even with no load: its lowest phonon is 0.87i THz at Γ, and its stiffness's least eigenvalue 54 GPa. So the values are those of a crystal that may distort only as far as its cell and symmetry allow. The real crystal is stable. ", "r2SCAN": 23.2, "PBEsol": 24.2, "RPBE": 20.0, "r2SCAN+rVV10": 24.6}], "agreement": {"margin": 0.3, "all methods": {"on_each_member's_sign": {"agree": 4, "disagree": 0}, "on_each_pair's_order": {"agree": 5, "disagree": 0, "too_close_to_tell": 1}}, "PBEsol against r2SCAN": {"on_each_member's_sign": {"agree": 4, "disagree": 0}, "on_each_pair's_order": {"agree": 5, "disagree": 0, "too_close_to_tell": 1}, "mean_difference": 0.8, "mean_absolute_difference_as_percent_of_the_mean_size": 3.1, "mean_absolute_difference_in_changes_between_members_as_percent_of_their_mean_size": 9.7}, "RPBE against r2SCAN": {"on_each_member's_sign": {"agree": 4, "disagree": 0}, "on_each_pair's_order": {"agree": 6, "disagree": 0}, "mean_difference": -3.58, "mean_absolute_difference_as_percent_of_the_mean_size": 13.6, "mean_absolute_difference_in_changes_between_members_as_percent_of_their_mean_size": 10.3}, "r2SCAN+rVV10 against r2SCAN": {"on_each_member's_sign": {"agree": 4, "disagree": 0}, "on_each_pair's_order": {"agree": 6, "disagree": 0}, "mean_difference": 1.38, "mean_absolute_difference_as_percent_of_the_mean_size": 5.2, "mean_absolute_difference_in_changes_between_members_as_percent_of_their_mean_size": 2.1}}}]}